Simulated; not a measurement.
{"formula": "Ag2PSe3", "space_group": "P2_12_12_1", "property": "point defect", "of": {"defect": "F on Se's site", "site": ["Se", "4a", 0.2364, 0.1962, 0.7867]}, "method": {"name": "r²SCAN supercell at one k-point, searched from several starting structures in PBEsol, corrected for its size, and set against HSE06's band edges", "program": "VASP 6.6.1, with our DFT code for the band edges and the permittivity, and pydefect 0.10.1 for the correction", "known_error": "Twenty donors' levels were 0.15 eV from measured ones on average, but the seven deeper than 0.1 eV were 0.4 off and the worst 1.4; formation energies were 0.5 eV off for Schottky and Frenkel pairs, nearly all in halides, and a like calculation of neutral oxygen vacancies was 0.8 eV off."}, "notes": ["Charges from +1 to −1 were calculated, in a supercell of 96 atoms whose images lie 13.2 Å apart. There, at one mean-value k-point, away from Γ, VASP relaxed 13 defect structures with PBEsol, and then, with r²SCAN, the best at each charge that the defect held. A relaxation stops, often at its first step in the second functional, once it is predicted to gain under 4 meV more in the first or 8 meV in the second, and that gain is counted. One that runs out of steps may have up to 50 meV left. The size correction (after Kumagai and Oba) uses a static permittivity taken as 11.4 to 14.2 by axis. In our DFT code's perturbation theory with r²SCAN a polar vibration is too near zero in frequency to fix the permittivity, and that vibration is taken as real and very soft. Of three sites it is on the one that is lowest at a charge of +1, by 0.00 and 0.14 eV in PBEsol. Its other charges were started only there, and on another site its levels may differ. Of the six sites that Se has, only three were calculated.", "F₂ is taken as no richer than at 1000 K and 1 bar, and all else is at 0 K.", "Only the nearest neighbours are listed, so longer bonds may be left out.", "The remaining notes are on the crystal's structure and ground state.", "r²SCAN puts Cu's and Ag's filled d levels too high, so such a compound's gap is typically 0.6 to 1.1 eV too narrow, and can close."], "structure": {"cell": {"a": 6.583, "b": 11.653, "c": 14.475}, "sites": [["Ag", "4a", 0.0325, 0.1966, 0.1094], ["Ag", "4a", 0.081, 0.3834, 0.6256], ["Ag", "4a", 0.0884, 0.6391, 0.6122], ["Ag", "4a", 0.2279, 0.2883, 0.3715], ["P", "4a", 0.07, 0.0049, 0.4558], ["P", "4a", 0.1112, 0.9707, 0.2991], ["Se", "4a", 0.0831, 0.6753, 0.0367], ["Se", "4a", 0.1103, 0.363, 0.9859], ["Se", "4a", 0.1288, 0.9868, 0.0187], ["Se", "4a", 0.1937, 0.4725, 0.2616], ["Se", "4a", 0.2051, 0.8831, 0.745], ["Se", "4a", 0.2364, 0.1962, 0.7867]], "relaxed_in": "r²SCAN", "starting_structure": "a measured one from the Crystallography Open Database"}, "values": {"host_band_gap_eV": 1.87, "stable_charges": [1, -1], "transition_levels": [{"charges": "+1/-1", "above_valence_band_eV": 0.87, "below_conduction_band_eV": 1.0}], "formation_energy_with_fermi_level_at_valence_band_top_eV": {"+1": 0.47, "-1": 2.21}, "formation_energy_with_fermi_level_in_mid_gap_eV": 1.27, "growth_for_these_energies": {"favours_the_defect": "most", "chemical_potentials_from_elements_at_0_K_eV": {"F": -3.34, "Se": -0.24}, "in_equilibrium_with": ["solid PF₅ from the Materials Project", "solid Ag₄P₃Se₄ (structure by analogy)", "solid Ag₇PSe₆ from the Materials Project"]}}, "ground_state": {"method": "r²SCAN", "program": "our DFT code", "energy_above_hull_meV_per_atom": 0, "magnetic_order": "none"}, "notes_on_the_results": {"notes": ["Aligned by the mean electrostatic potential, HSE06's valence-band top lies 0.37 eV below r²SCAN's, and its conduction-band bottom 0.18 eV above r²SCAN's, whose gap is 1.33 eV with the supercell's settings. Unless it is said below, a deep level stays put while those edges move, so its depth changes by that edge's shift.", "The level (+1/−1) takes more than one electron at once (negative U), and there the charge 0 lies 0.76 eV higher by a hydrogen-like estimate.", "At a charge of +1, it has 1 P at 1.59 Å, where Se had 1 P at 2.20 Å and 1 Ag at 2.68 Å (of which 1 Ag is now 3.21 Å away), and lies 0.8 Å off the site. At a charge of −1, it has 3 Ag at 2.28 to 2.55 Å and 1 Se at 2.69 Å, where Se had 1 P at 2.20 Å and 1 Ag at 2.68 Å (of which 1 P is now 3.03 Å away), and lies 1.0 Å off the site, and one Ag atom has moved 1.3 Å towards the defect's site."]}, "run_times": {"this_property": ["Our DFT code, r²SCAN single point (48 atoms, 8 k-points): 75 s on 4 vCPUs (AMD EPYC).", "Our DFT code, HSE06 single point with band energies (48 atoms, 4 k-points, bands at 3 k-points): 8.9 min on 32 vCPUs (Intel Xeon).", "Our DFT code, r²SCAN single point with band energies (48 atoms, 30 k-points, bands at 4 k-points): 68 s on 16 vCPUs (AMD EPYC).", "Our DFT code, r²SCAN DFPT Γ-point phonons, permittivity and Born charges with their ground state (48 atoms, 24 k-points, further k-points of its own for the field's response): 25 min on 16 vCPUs (AMD EPYC).", "pydefect, finite-size charge corrections, 13 runs: 2 to 3 s each on 4 vCPUs, summing to 30 s.", "Its runs, timed or not, include those on the perfect crystal, and any on an element, but not those behind its hull of competing phases."]}}